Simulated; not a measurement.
{"formula": "Ba2ZnThTe5", "space_group": "Cmc2_1", "property": "orbital make-up of the electronic states", "method": {"name": "r²SCAN+rVV10, with Löwdin's projections of the states", "program": "our DFT code", "known_error": "In our tests on 61 crystals, our DFT code and VASP agreed within 0.05 eV on a centre and 1 point on a share nine times in ten, but another choice of orbitals often changes a share by 10 to 60% of itself, and typically moves a centre by 0.1 eV, or by 0.3 for an early metal's d and 0.7 for a metal's p."}, "notes": ["Our DFT code projects the states on free atoms' orbitals, made orthogonal by Löwdin's method, and our own script averages over energy, so counts and shares are approximate.", "A shell's centre is the mean energy of the middle 80% of its filled states, over all its element's atoms, and its marks are the means around their 10% and 90% points. Its count includes its share of the bonds, so a formally empty shell has one too.", "In our tests against measurement (in arXiv:1505.05245 and arXiv:2007.11150), r²SCAN put the d states of Zn and Cd 1.6 to 3.2 eV too high.", "Energies are from the valence-band top, and states are counted down to −12 eV, or −17 for Ba 5p, Zn 3d, Th 6d, Te 5s and Te 5p. A shell may have gaps between its marks, so its centre is a mean and needn't be a level. Weight in a distant band can pull a mark far out, and the centre too.", "The shares of the highest filled and the lowest empty state are means over any states that are degenerate with them. Those within 0.3 eV can differ, since a flatter band nearby can outweigh that state.", "In reality the 5f states of Th are much changed by spin–orbit coupling and by correlation, which are left out, so their figures are only a rough guide.", "The rest of the states lies in shells that aren't named, such as most elements' outer s, or in no orbital, as between the atoms. Most metals' empty p shells aren't projected on, so their neighbours' counts and shares take in part of that weight.", "The empty d shell of Ba is projected on for the shares, and not for the counts.", "The d shells of Ba and Th are wide enough to take in part of the neighbours' states, so their weight in the filled states can be too high.", "The f shell of Th is empty in the free atom, so its count is mixed in from other states, and its weight in the filled states depends much on the projection.", "r²SCAN puts the empty f levels of Th too low, so their share of the lowest empty states can be too high.", "These states are calculated without spin–orbit coupling, which would split Ba 5p, Te 5p, Th 5f and Th 6d.", "The remaining notes are on the crystal's structure and ground state.", "Without spin–orbit coupling, a narrow gap in r²SCAN+rVV10 of a compound of Sb, Te, Hg or Tl can be too wide as well as too narrow.", "With spin–orbit coupling a gap in r²SCAN+rVV10 is usually too narrow, so it needn't be nearer the real one than the gap without."], "structure": {"cell": {"a": 4.578, "b": 19.937, "c": 14.162}, "sites": [["Ba", "4a", 0, 0.1154, 0], ["Ba", "4a", 0, 0.1189, 0.3583], ["Zn", "4a", 0, 0.4431, 0.2606], ["Th", "4a", 0, 0.1977, 0.669], ["Te", "4a", 0, 0.0409, 0.6591], ["Te", "4a", 0, 0.2979, 0.0188], ["Te", "4a", 0, 0.3079, 0.3234], ["Te", "4a", 0, 0.3518, 0.6783], ["Te", "4a", 0, 0.5009, 0.4235]], "relaxed_in": "r²SCAN+rVV10", "starting_structure": "a calculated one from the Alexandria database"}, "values": {"filled_shells": {"Ba 5p": {"electrons_per_atom": 6.0, "centre_eV": -13.03, "lower_mark_eV": -13.2, "upper_mark_eV": -12.5}, "Zn 3d": {"electrons_per_atom": 10.0, "centre_eV": -6.76, "lower_mark_eV": -6.8, "upper_mark_eV": -6.7}, "Th 6d": {"electrons_per_atom": 2.4, "centre_eV": null, "lower_mark_eV": null, "upper_mark_eV": -1.3}, "Th 5f": {"electrons_per_atom": 0.6, "centre_eV": -1.25, "lower_mark_eV": -3.7, "upper_mark_eV": -0.5}, "Te 5s": {"electrons_per_atom": 1.8, "centre_eV": -10.26, "lower_mark_eV": -11.0, "upper_mark_eV": -8.9}, "Te 5p": {"electrons_per_atom": 4.9, "centre_eV": -1.79, "lower_mark_eV": -3.4, "upper_mark_eV": -0.7}}, "shares_within_0.3_eV_of_the_valence_band_top_percent": {"Te 5p": 86, "Th 5f": 5, "Ba 5d": 3, "Th 6d": 2, "Zn 3d": 1, "the rest": 3}, "shares_within_0.3_eV_of_the_conduction_band_bottom_percent": {"Th 6d": 59, "Ba 5d": 19, "Te 5p": 9, "Th 5f": 3, "Te 5s": 1, "the rest": 9}, "shares_of_the_highest_filled_state_percent": {"Te 5p": 87, "Th 5f": 6, "Ba 5d": 1, "Zn 3d": 1, "Th 6d": 1, "the rest": 3}, "shares_of_the_lowest_empty_state_percent": {"Th 6d": 58, "Ba 5d": 27, "Te 5p": 5, "Te 5s": 1, "the rest": 8}}, "ground_state": {"method": "r²SCAN+rVV10", "program": "our DFT code", "energy_above_hull_meV_per_atom": 3, "magnetic_order": "none"}, "notes_on_the_results": {"notes": ["Part of Th 6d lies far down, among the s bands, which pull its lower mark down to −9.7 eV, and can pull its centre too, which comes out at −3.05 eV, so neither is given as a value.", "The highest energy at which Ba 5p holds most of the states is −12.82 eV, and the next band begins 1.50 eV above that."]}, "run_times": {"this_property": ["Our DFT code, r²SCAN+rVV10 single point with density of states, 2 runs (18 atoms, 147 k-points, 676-point k-mesh for the density of states): 3.2 to 6.8 min each on 16 vCPUs.", "Of these, the runs added for the analysis of the shells (methods run: r²SCAN+rVV10) used 51 vCPU-minutes.", "Of these, the runs added for the analysis of the band edges (methods run: r²SCAN+rVV10) used 1.8 vCPU-hours.", "A calculation may also rest on runs that weren't added for it."]}}